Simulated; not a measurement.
{"formula": "Sc8Ge3Se4S", "space_group": "R-3m", "property": "electric field gradients and quadrupole couplings", "method": {"name": "r²SCAN", "program": "dft", "known_error": "In our tests on 74 crystals, 83 quadrupole couplings of various elements lay typically 10% from the measured ones, and within 25% four times in five, though small ones can be far off."}, "notes": ["The gradients are for atoms at rest. Vzz is the tensor's principal value of largest size. A coupling is the size of eQVzz/h, for the isotope's tabulated quadrupole moment Q (Stone, IAEA, INDC(NDS)-0833, 2021). A site's number counts its element's sites in the structure's order."], "caution": "Some of these results are doubtful; see the notes after them.", "structure": {"cell": {"a": 7.706, "c": 19.062}, "sites": [["Sc", "6c", 0, 0, 0.2459], ["Sc", "18h", 0.1653, 0.8347, 0.0888], ["Ge", "9d", 0.5, 0, 0.5], ["Se", "3a", 0, 0, 0], ["Se", "9e", 0.5, 0, 0], ["S", "3b", 0, 0, 0.5]], "relaxed_in": "r²SCAN", "starting_structure": "a calculated one from the Alexandria database"}, "values": {"sites": {"Sc1": {"Vzz_1e21_V_per_m2": 0.17, "asymmetry": 0.0, "Vzz_axis": "along c", "isotope": "45Sc", "quadrupole_coupling_size_MHz": 0.916, "highest_NQR_line_MHz": 0.196}, "Sc2": {"Vzz_1e21_V_per_m2": 2.2, "asymmetry": 0.17, "Vzz_axis": "along its bonds to S and Se", "isotope": "45Sc", "quadrupole_coupling_size_MHz": 11.7, "highest_NQR_line_MHz": 2.5}, "Ge": {"Vzz_1e21_V_per_m2": 0.54, "asymmetry": 0.16, "isotope": "73Ge", "quadrupole_coupling_size_MHz": 2.54, "highest_NQR_line_MHz": 0.422}, "Se1": {"Vzz_1e21_V_per_m2": null}, "Se2": {"Vzz_1e21_V_per_m2": 1.86, "asymmetry": 0.92}, "S": {"Vzz_1e21_V_per_m2": 0.6, "asymmetry": 0.0, "isotope": "33S", "quadrupole_coupling_size_MHz": 1.01, "highest_NQR_line_MHz": 0.505}}}, "ground_state": {"method": "r²SCAN", "program": "dft", "energy_above_hull_meV_per_atom": 0, "magnetic_order": "none"}, "notes_on_the_results": {"notes": ["In 10²¹ V/m², Vzz comes out as −0.19 (asymmetry 0.00) at Se1. That isn't given as a value, since it changes much with the k-points.", "At Sc1, a coarser mesh of k-points changes the gradient by 6%.", "At Ge, Se2 and S, a coarser mesh of k-points may change the gradient by up to a quarter, or by 0.04 × 10²¹ V/m² where it is small.", "Where the asymmetry is near 1, Vzz's sign and axis say little."]}, "run_times": {"this_property": ["r²SCAN single point with electric field gradients, 2 runs (16 atoms): 10 s (7×7×7 k-mesh) and 16 s (9×9×9 k-mesh) on 16 vCPUs (AMD EPYC)."]}}